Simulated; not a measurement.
{"formula": "BaMnWO6", "space_group": "P312", "property": "effective masses", "method": {"name": "r²SCAN+U without spin–orbit coupling or phonons, as the bare bands' conductivity masses, averaged over each edge's carriers at 300 K", "program": "The DFT code and BoltzTraP2 26.3.1"}, "notes": ["A carrier's mass is the harmonic mean over directions.", "The distance to the next band is the least at one k-point, among the states within 0.1 eV of the edge.", "A density-of-states mass is that of one band with both spins which would hold as many carriers.", "The moments are held in their order, which a real crystal may have lost at 300 K. Another order, even of nearly the same energy, can halve or double a heavy mass.", "These masses can depend strongly on the U, and with the same U two codes differed by a quarter in one of our tests. Real carriers in such a crystal may hop as small polarons, which are left out.", "Coordinates of k are in the reciprocal axes of the conventional cell.", "The remaining notes are on the crystal's structure and ground state.", "In our tests on oxides, the gap in r²SCAN with a U missed measured ones by 0.5 eV on average, and was about as often too wide as too narrow.", "r²SCAN+U can choose the wrong magnetic order, or give one to a crystal that really has none."], "caution": "Some of these results are doubtful; see the notes after them.", "values": {"electron_mass_mₑ": 3.0, "electron_masses_by_direction_mₑ": {"in the ab plane": 2.1, "along c": 15}, "electron_density_of_states_mass_mₑ": 3.6, "effective_density_of_conduction_states_at_300_K_per_cm3": 1.7e+20, "conduction_bottom_at": "near k = (0.67, −0.33, 0.38)", "distance_to_the_next_conduction_band_of_its_spin_eV": 0.35, "distance_to_the_conduction_bottom_of_the_other_spin_eV": 0.84, "hole_mass_mₑ": 3.0, "hole_masses_by_direction_mₑ": {"in the ab plane": 2.6, "along c": 4.7}, "hole_density_of_states_mass_mₑ": 2.8, "effective_density_of_valence_states_at_300_K_per_cm3": 1.2e+20, "valence_top_at": "K", "distance_to_the_next_valence_band_of_its_spin_eV": 0.27, "distance_to_the_valence_top_of_the_other_spin_eV": 0.15}, "structure": {"cell": {"a": 5.122, "c": 5.737}, "sites": [["Ba", "1a", 0, 0, 0], ["Mn", "1d", "1/3", "2/3", 0.5], ["W", "1f", "2/3", "1/3", 0.5], ["O", "6l", 0.002, 0.3932, 0.6879]], "relaxed_in": "r²SCAN+U (U = 1.7 eV on Mn and 3 eV on W)", "starting_structure": "a calculated one from the Alexandria database"}, "ground_state": {"method": "r²SCAN+U", "program": "dft", "energy_above_hull_meV_per_atom": 32, "magnetic_order": "ferromagnetic", "kind_of_order_is_decided_in_this_method": false}, "notes_on_the_results": {"notes": ["The remaining notes are on the crystal's structure and ground state.", "The magnetic order is undecided, since the lowest states are too close to rank with confidence.", "The gap depends on the order: in r²SCAN+U and on the same k-points, another state, with opposed spins and no net moment, has a gap that is 0.10 eV wider."], "on_the_method": {"known_error": "We have no test on magnets or on bands as narrow as its electrons' and holes', whose masses depend strongly on the functional and the U, and whose real carriers often hop as small polarons."}}, "run_times": {"this_property": ["r²SCAN+U single point with band energies, 4 runs (9 atoms, 8×8×8 k-mesh, spin-polarised): from 21 s (bands at 55 k-points) to 39 s (bands at 234 k-points) on 16 vCPUs (AMD EPYC), summing to 2.2 min.", "r²SCAN+U single point with band energies, 2 runs (9 atoms, 8×8×8 k-mesh, spin-polarised): 46 s (bands at 2 k-points) and 51 s (bands at 11 k-points) on 4 vCPUs (AMD EPYC).", "BoltzTraP2, band interpolation and Boltzmann transport (9 atoms, 6 bands, 268 irreducible k-points): 12 s on 4 vCPUs (AMD EPYC).", "Together these used 43 vCPU-minutes."]}}